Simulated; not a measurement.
{"formula": "Cs2MgSiS4", "space_group": "Fddd", "property": "relaxed structure and formation energy", "method": {"name": "r²SCAN+rVV10", "program": "dft"}, "notes": ["A learned potential took the relaxation's first steps, and DFT finished it. No distortion of lower symmetry was looked for, except any that an order of spins or orbitals brings, so the crystal may be unstable against one.", "The hull is built from a list of measured and predicted phases of these elements, in the same method. Most of those were relaxed by a learned potential and then loosely by DFT, which in a few left the potential's cell as it was.", "The formation energy is relative to bcc Cs, hcp Mg, diamond Si and orthorhombic S₈.", "Our list of phases has no other structure of this formula, so none was compared.", "The gap in r²SCAN+rVV10 is typically 20 to 30% too narrow, by our tests."], "structure": {"origin_choice": 2, "cell": {"a": 5.876, "b": 13.541, "c": 24.576}, "sites": [["Cs", "16g", 0.125, 0.125, 0.3011], ["Mg", "8a", 0.125, 0.125, 0.125], ["Si", "8b", 0.125, 0.125, 0.625], ["S", "32h", 0.0903, 0.2843, 0.8256]], "relaxed_in": "r²SCAN+rVV10", "before_relaxation": {"source": "a calculated one from the Alexandria database", "space_group": "Fddd", "origin_choice": 2, "cell": {"a": 5.936, "b": 14.156, "c": 25.293}, "sites": [["Cs", "16g", 0.125, 0.125, 0.3023], ["Mg", "8a", 0.125, 0.125, 0.125], ["Si", "8b", 0.125, 0.125, 0.625], ["S", "32h", 0.0893, 0.287, 0.8271]]}}, "values": {"formation_energy_eV_per_atom": -1.414, "energy_above_hull_meV_per_atom": 27, "cohesive_energy_eV_per_atom": 3.98, "band_gap_eV": 3.76, "gap_is_direct": true, "least_direct_gap_eV": 3.76, "density_g_per_cm3": 3.03, "volume_Å3_per_atom": 30.55, "magnetic_order": "none", "dimensions_of_bonding": 3, "is_polar": false, "nearest_neighbours_Å": {"Si–S": 2.14, "Mg–S": 2.4, "Cs–S": 3.53}, "neighbours": {"Cs": "8 S at 3.53 to 3.86 Å", "Mg": "4 S at 2.40 Å [MgS₄ tetrahedron, angles 92 to 119°]", "Si": "4 S at 2.14 Å [SiS₄ tetrahedron]", "S": "1 Si at 2.14 Å, 1 Mg at 2.40 Å and 4 Cs at 3.53 to 3.86 Å"}, "shortest_distances_of_other_pairs_Å": {"Mg–Si": 2.94}, "lowest_mixture_of_other_formulas": [{"formula": "Cs2SiS3", "space_group": "C2/m", "share_of_atoms": 0.75, "formation_energy_eV_per_atom": -1.355, "structure_is_from": "the Materials Project"}, {"formula": "MgS", "space_group": "Fm-3m", "share_of_atoms": 0.25, "formation_energy_eV_per_atom": -1.699, "structure_is_from": "the Materials Project"}], "energy_above_that_mixture_meV_per_atom": 27}, "notes_on_the_results": {"notes": ["Through its 4 S, Mg shares edges with 2 Si. Through its 4 S, Si shares edges with 2 Mg. That count leaves out Cs.", "No moments survive from a start with parallel spins.", "The band gap is direct, at Γ."], "on_the_method": {"known_error": "On compounds with a large volume per atom in our tests, it missed measured formation enthalpies by 0.06 eV per atom and volumes by 1.7% on average. Its competing phases and elements may have used any of our builds. Put on one zero, their energies agreed within 0.13 meV per atom in nine of ten, but about one magnetic run in fifty ended in another state."}}, "run_times": {"relaxation_and_ground_state": ["The learned potential PET-MAD, first guess at the structure, which DFT may not use (16 atoms): 9 s on 4 vCPUs (AMD EPYC).", "r²SCAN+rVV10 single point (16 atoms, 20 k-points, spin-polarised): 27 s on 4 vCPUs (Intel Xeon).", "r²SCAN+rVV10 single point (16 atoms, 80 k-points): 4 s on 16 vCPUs (AMD EPYC).", "r²SCAN+rVV10 relaxation (16 atoms, 20 k-points, 5 steps): 11 s on 16 vCPUs (Intel Xeon).", "r²SCAN+rVV10 single point with band energies (16 atoms, 20 k-points, bands at 63 k-points): 12 s on 16 vCPUs (Intel Xeon).", "r²SCAN+rVV10 single point with band energies (16 atoms, 20 k-points, bands at 5 k-points): 18 s on 4 vCPUs (Intel Xeon).", "Together these used 11 vCPU-minutes."]}}